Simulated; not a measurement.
{"formula": "KNi2Se2", "space_group": "I4/mmm", "property": "band gap", "method": {"name": "HSE06, without phonons or spin–orbit coupling", "program": "dft", "known_error": "In our tests HSE06 and r²SCAN disagreed on which magnets are half-metals, as on Co₂MnSi and Co₂FeSi, and we have no test of one spin's gap against measurement."}, "notes": ["HSE06 exaggerates a metal's splitting of the spins, and can make a half-metal of one that really has no such gap, or no moments.", "The calculation keeps the crystal's symmetry, so it could miss a gap that needs orbitals or charges to order, or atoms to pair.", "The remaining notes are on the crystal's structure and ground state.", "r²SCAN can give a metal moments that are too large, or that the real one lacks, and can choose the wrong order."], "caution": "Some of these results are doubtful; see the notes after them.", "values": {"band_gap_eV": 0.0, "gap_of_one_spin_eV": 2.57}, "measured": ["Measured: band gap 0 eV (metallic, no gap).", "Measured: band gap 0 eV (a metal, no gap)."], "structure": {"cell": {"a": 3.818, "c": 13.838}, "sites": [["K", "2a", 0, 0, 0], ["Ni", "4d", 0, 0.5, 0.25], ["Se", "4e", 0, 0, 0.3542]], "relaxed_in": "r²SCAN", "starting_structure": "a measured one from the Crystallography Open Database"}, "ground_state": {"method": "r²SCAN", "program": "dft", "energy_above_hull_meV_per_atom": 39, "band_gap_eV": 0.0, "magnetic_order": "ferromagnetic"}, "notes_on_the_results": {"notes": ["It is a half-metal in HSE06: the majority spin has a gap of 2.57 eV, with the Fermi level about 0.3 eV above the gap's lower edge.", "HSE06's state is the lower of two that were found with the d or f orbitals filled differently, by 57 meV per atom.", "In r²SCAN it isn't a half-metal."]}, "run_times": {"this_property": ["HSE06 single point with band energies, 2 runs (5 atoms, 147 k-points, bands at 8 k-points, spin-polarised): 2.4 to 4.0 min each on 16 vCPUs (AMD EPYC).", "PBEsol+U single point, 2 runs (5 atoms, 32 k-points, spin-polarised): 5 to 6 s each on 4 vCPUs (AMD EPYC).", "PBEsol+U search for the lowest filling of the orbitals (5 atoms, 32 k-points, spin-polarised, light settings): 40 s on 4 vCPUs (AMD EPYC).", "Together these used 1.7 vCPU-hours."]}}